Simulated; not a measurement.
{"formula": "C3H12NNaO8P2", "space_group": "P-1", "property": "orbital make-up of the electronic states", "method": {"name": "r²SCAN+rVV10, with Löwdin's projections of the states", "program": "our DFT code", "known_error": "In our tests on 61 crystals, our DFT code and VASP agreed within 0.05 eV on a centre and 1 point on a share nine times in ten, but another choice of orbitals often changes a share by 10 to 60% of itself, and typically moves a centre by 0.1 eV, or by 0.3 for an early metal's d and 0.7 for a metal's p."}, "notes": ["Our DFT code projects the states on free atoms' orbitals, made orthogonal by Löwdin's method, and our own script averages over energy, so counts and shares are approximate.", "A shell's centre is the mean energy of the middle 80% of its filled states, over all its element's atoms, and its marks are the means around their 10% and 90% points. Its count includes its share of the bonds, so a formally empty shell has one too.", "What a shell has below the lowest energy that is counted, as in the 2s bands of N, O and F, is left out, so its count can be short.", "Energies are from the valence-band top, and states are counted down to −12 eV. A shell may have gaps between its marks, so its centre is a mean and needn't be a level. Weight in a distant band can pull a mark far out, and the centre too.", "The shares of the highest filled and the lowest empty state are means over any states that are degenerate with them. Those within 0.3 eV can differ, since a flatter band nearby can outweigh that state.", "The remaining notes are on the crystal's structure and ground state.", "The gap in r²SCAN+rVV10 is typically 20 to 30% too narrow, by our tests."], "caution": "Some of these results are doubtful; see the notes after them.", "structure": {"cell": {"a": 5.827, "b": 9.062, "c": 9.229, "alpha": 85.86, "beta": 77.03, "gamma": 87.71}, "sites": [["Na", "2i", 0.2012, 0.3996, 0.3808], ["C", "2i", 0.1155, 0.0143, 0.8091], ["C", "2i", 0.1696, 0.9446, 0.6597], ["C", "2i", 0.3363, 0.8088, 0.6459], ["P", "2i", 0.2363, 0.6614, 0.7929], ["P", "2i", 0.3518, 0.744, 0.457], ["O", "2i", 0.0177, 0.3701, 0.1955], ["O", "2i", 0.1587, 0.6387, 0.4594], ["O", "2i", 0.261, 0.7279, 0.942], ["O", "2i", 0.3567, 0.8772, 0.3472], ["O", "2i", 0.3603, 0.2997, 0.9727], ["O", "2i", 0.3962, 0.3389, 0.5783], ["O", "2i", 0.4133, 0.5331, 0.7595], ["O", "2i", 0.4305, 0.1597, 0.3411], ["N", "2i", 0.0133, 0.1656, 0.7876], ["H", "2i", -0.0154, 0.9519, 0.8908], ["H", "2i", 0.0045, 0.9144, 0.6333], ["H", "2i", 0.0432, 0.785, 0.113], ["H", "2i", 0.1352, 0.2316, 0.7167], ["H", "2i", 0.1321, 0.8414, 0.2604], ["H", "2i", 0.2483, 0.0284, 0.5735], ["H", "2i", 0.2291, 0.3285, 0.0559], ["H", "2i", 0.2725, 0.0255, 0.8525], ["H", "2i", 0.3809, 0.3856, 0.9002], ["H", "2i", 0.4251, 0.7161, 0.9705], ["H", "2i", 0.3958, 0.4235, 0.6462], ["H", "2i", 0.4124, 0.0509, 0.3424]], "relaxed_in": "r²SCAN+rVV10", "starting_structure": "a measured one from the Crystallography Open Database"}, "values": {"filled_shells": {"C 2p": {"electrons_per_atom": 2.9, "centre_eV": -5.1, "lower_mark_eV": -8.8, "upper_mark_eV": -1.8}, "P 3p": {"electrons_per_atom": 1.3, "centre_eV": -5.35, "lower_mark_eV": -8.6, "upper_mark_eV": -2.4}, "O 2p": {"electrons_per_atom": 5.0, "centre_eV": -3.33, "lower_mark_eV": -7.5, "upper_mark_eV": -1.1}, "N 2p": {"electrons_per_atom": 3.8, "centre_eV": -7.43, "lower_mark_eV": -9.0, "upper_mark_eV": -4.1}, "H 1s": {"electrons_per_atom": 0.5, "centre_eV": -6.4, "lower_mark_eV": -9.5, "upper_mark_eV": -3.0}}, "shares_within_0.3_eV_of_the_valence_band_top_percent": {"O 2p": 70, "C 2p": 18, "P 3p": 3, "H 1s": 1, "the rest": 7}, "shares_within_0.3_eV_of_the_conduction_band_bottom_percent": {"H 1s": 32, "C 2p": 8, "O 2p": 3, "P 3p": 3, "N 2p": 1, "the rest": 53}, "shares_of_the_highest_filled_state_percent": {"O 2p": 70, "C 2p": 19, "P 3p": 3, "H 1s": 1, "N 2p": 1, "the rest": 7}, "shares_of_the_lowest_empty_state_percent": {"H 1s": 31, "C 2p": 8, "P 3p": 3, "O 2p": 2, "N 2p": 1, "the rest": 55}}, "ground_state": {"method": "r²SCAN+rVV10", "program": "our DFT code", "energy_above_hull_meV_per_atom": 109, "magnetic_order": "none"}, "notes_on_the_results": {"notes": ["The rest of the states lies in shells that aren't named, such as most elements' outer s, or in no orbital, as between the atoms. At the conduction-band bottom it is so large that the named shells are a poor description. Most metals' empty p shells aren't projected on, so their neighbours' counts and shares take in part of that weight."]}, "run_times": {"this_property": ["Our DFT code, r²SCAN+rVV10 single point with density of states (54 atoms, 45 k-points, 420-point k-mesh for the density of states): 2.8 min on 16 vCPUs (AMD EPYC)."]}}